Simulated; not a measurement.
{"material": "amorphous In₃₈Al₂₃Si₂₀Sn₁₉ oxide", "nominal_atomic_percent": {"Al": 8.53, "In": 14.1, "O": 62.89, "Si": 7.42, "Sn": 7.05}, "how_its_cells_were_made": "The learned potential PET-MAD-S 1.6 cooled 6 melts of about 99 atoms (starting temperature 3000 to 4000 K) at 65 to 87 K/ps, with its pressure corrected to DFT's, to 45% of their starting temperature, and then to 300 K in a few ps. VASP, in r²SCAN+rVV10 without spin, then relaxed each glass's atoms and volume at 0 K. Springs kept the hot anions from pairing. So fast a quench leaves more disorder than a real glass has, and the composition may really crystallise or unmix.", "cells": 6, "density": {"method": "The volume that VASP's r²SCAN+rVV10 gave after the learned potential's quench.", "known_error": "It was 4% from the measured density (root mean square) in 45 oxide glasses and dense films.", "g_per_cm3": 5.25}, "thermal_conductivity": {"method": "Calculated by the harmonic theory of Allen and Feldman, in r²SCAN+rVV10 without spin, by our plane-wave PAW DFT code. That relaxed each cell's atoms again at its volume, to 0.003 eV/Å, and found its force constants by perturbation theory, at 500 eV and Γ. They were interpolated to 4×4×4 wavevectors, with the long-ranged forces of the Born charges. A mode's diffusivity sums its couplings to the others by the heat flux, and we gave that sum's delta function a Gaussian's standard deviation of 1.2 to 1.3 meV, which is four spacings of the lower half of the modes. The modes have Bose–Einstein statistics, and the structure is frozen at every temperature. Anharmonicity, the long free paths of sound waves, any electrons' heat and a film's interfaces are left out.", "known_error": "It usually reads low, and it failed its check on films. For about 55 bulk oxide glasses at room temperature, it gave a median 0.8 of the measured value, and 0.65 to 1.1 for eight in ten. About a quarter of those were measured as diffusivities, which we multiplied by our own heat capacities. For 19 oxide and nitride films the median was 0.8 too, but that range was 0.5 to 1.6, and it predicted the changes between one laboratory's films no better than assuming none. In–Zn and In–Ga–Zn oxides read 0.45 to 0.75, and no oxide of Hf or Zr could be checked. Other temperatures are nearly unchecked, and the cold values can be much lower still, as Si₃N₄'s was at 100 K.", "numerical_tests": "In tests on three to fourteen oxide cells each, other k-points, a higher cutoff or HSE06 moved the value at 300 K by under 2%. Twice the atoms moved Al₂O₃'s by 2%, and SiO₂'s by −1 ± 8%. VASP's force constants, with our own sum, agreed within 3% in two cells.", "cautions": ["Some of these results are doubtful; see the notes after them."], "at_300_k_w_per_m_k": 0.731, "its_standard_error_over_the_cells": 0.009, "by_cell_at_300_k_w_per_m_k": {"1": 0.75, "2": 0.7, "3": 0.733, "4": 0.739, "5": 0.71, "6": 0.752}, "thermal_diffusivity_at_300_k_mm2_per_s": 0.309, "by_temperature_w_per_m_k": {"100 K": 0.384, "150 K": 0.519, "200 K": 0.615, "250 K": 0.682, "300 K": 0.731, "400 K": 0.792, "500 K": 0.826, "600 K": 0.847}, "notes_on_the_results": {"cautions": ["In cell 4, some interpolated modes away from Γ are imaginary, and are left out."]}}, "minimum_thermal_conductivity": {"method": "Cahill and Pohl's formula, for comparison, with the speeds of sound from Voigt's averages of VASP's r²SCAN+rVV10 elastic constants. For those a learned potential proposed how the ions follow a strain.", "known_error": "For about 75 oxides and nitrides, the value at 300 K was a median 1.0 times the measured one, and 0.7 to 1.6 for eight in ten. Such cells' Young's moduli average about a fifth under the measured ones, so the speeds are probably a tenth low.", "longitudinal_and_transverse_speeds_km_per_s": [5.47, 2.78], "at_300_k_w_per_m_k": 1.0, "at_high_temperature_w_per_m_k": 1.1}, "thermodynamics": {"method": "Our harmonic sums over the same r²SCAN+rVV10 modes of our DFT code, at constant volume.", "known_error": "They weren't checked against measurements. They leave out anharmonicity, expansion, the glass transition and the configurational entropy.", "heat_capacity_j_per_g_k": {"100 K": 0.179, "150 K": 0.271, "200 K": 0.347, "250 K": 0.406, "300 K": 0.451, "400 K": 0.513, "500 K": 0.55, "600 K": 0.573}, "vibrational_entropy_at_300_k_j_per_k_and_mole_of_atoms": 18.0, "zero_point_energy_mev_per_atom": 78.1}, "vibrations": {"method": "Our sums over the same harmonic r²SCAN+rVV10 modes and Allen–Feldman diffusivities of our DFT code, with the cells pooled. A participation ratio is 1 where all atoms share a mode's energy equally.", "known_error": "They weren't checked against measurements. In four cells of various glasses, VASP's wavenumbers agreed within about 5 cm⁻¹ (root mean square). So small a cell describes the lowest band poorly, and overstates a localised mode's participation ratio.", "columns": ["per cent of the modes", "their mean diffusivity in mm²/s", "per cent of the conductivity at 300 K", "their mean participation ratio at Γ", "per cent of the infrared intensity at Γ, by the Born charges of every cell"], "by_wavenumber_per_cm": {"0 to 100": [8.1, 0.578, 21.1, 0.19, 1.1], "100 to 200": [16.9, 0.396, 29.3, 0.32, 5.1], "200 to 300": [14.8, 0.305, 18.4, 0.4, 8.3], "300 to 400": [12.7, 0.233, 10.8, 0.35, 9.2], "400 to 500": [12.1, 0.226, 8.6, 0.32, 14.9], "500 to 600": [11.2, 0.22, 6.6, 0.28, 16.3], "600 to 700": [8.5, 0.165, 3.1, 0.2, 11.0], "700 to 800": [5.0, 0.117, 1.0, 0.1, 8.1], "800 to 900": [4.6, 0.083, 0.5, 0.08, 10.0], "900 to 1000": [3.9, 0.099, 0.4, 0.08, 8.3], "1000 to 1100": [1.8, 0.09, 0.1, 0.04, 6.4], "1100 to 1200": [0.4, 0.034, 0.0, 0.03, 1.3]}}, "dielectric_response": {"method": "Perturbation theory in r²SCAN+rVV10 by our DFT code, on a shifted 2×2×2 mesh, with the ions' part from the harmonic modes at Γ. One soft mode can dominate that part in a cell, so these are medians over every cell.", "known_error": "These weren't themselves checked against measurements. In 356 oxide cells both constants were a median 2% above those of a method in VASP, whose static constant erred by about 25% against measured oxides. That one was 1.6 to 1.8 times too high for five of nine films with much La or Zr, and only 0.4 to 0.6 of the four highest measured constants, those of Nb₂O₅, SrTa₂O₆, LaLuO₃ and a bismuth borate.", "electronic_dielectric_constant": 3.53, "static_dielectric_constant": 12.7, "mean_born_charges_e": {"Al": 2.87, "In": 3.27, "O": -1.95, "Si": 3.27, "Sn": 3.91}}, "run_times": ["r²SCAN+rVV10 relaxation, perturbation theory with a field and Allen–Feldman sums in our DFT code, 6 runs (97 to 102 atoms): 416 to 559 s each on 16 vCPUs (AMD EPYC)."]}